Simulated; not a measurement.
{"formula": "MgTiO3", "space_group": "R3c", "property": "point defect", "of": {"defect": "interstitial Mg"}, "method": {"name": "HSE06 supercell at one k-point, with the atoms held where r²SCAN left them after a search in PBEsol, and corrected for its size", "program": "VASP 6.6.1, with our DFT code for the band gap and the permittivities, and pydefect 0.10.1 for the correction", "known_error": "This sort of defect wasn't checked systematically, but donors' levels deeper than 0.1 eV were 0.3 eV from measured ones on average, and anion vacancies' 0.5 eV."}, "notes": ["Charges from +2 to 0 were calculated, in a supercell of 80 atoms whose images lie 10.1 Å apart. There, at one mean-value k-point, away from Γ, VASP relaxed six defect structures with PBEsol, and then, with r²SCAN, the best at each charge that the defect held. A relaxation stops, often at its first step in the second functional, once it is predicted to gain under 4 meV more in the first or 8 meV in the second, and that gain is counted. One that runs out of steps may have up to 50 meV left. The size correction (after Kumagai and Oba) uses a static permittivity of 17 to 24 by axis.", "Only its likeliest places were calculated, so a lower one may have been missed. Only the nearest neighbours are listed, so longer bonds may be left out.", "In such a compound of Ti, HSE06's gap may be too wide as well as too narrow, and the levels' depths err with it.", "The remaining notes are on the crystal's structure and ground state.", "In a wide-gap oxide of Ti, V, Nb, Ta, Mo or W, the gap in r²SCAN is typically 0 to 15% below the measured edge of absorption, by our tests."], "caution": "Some of these results are doubtful; see the notes after them.", "values": {"host_band_gap_eV": 5.11, "stable_charges": [2, 1, 0], "further_charges_may_be_stable": true, "transition_levels": [{"charges": "+2/+1", "above_valence_band_eV": 3.96, "below_conduction_band_eV": 1.15}, {"charges": "+1/0", "above_valence_band_eV": null, "below_conduction_band_eV": null}]}, "structure": {"cell": {"a": 5.069, "c": 13.74}, "sites": [["Mg", "6a", 0, 0, 0], ["Ti", "6a", 0, 0, 0.2141], ["O", "18b", 0.0426, 0.3465, 0.2735]], "relaxed_in": "r²SCAN", "starting_structure": "a calculated one from the Materials Cloud three-dimensional crystals database, as copied in the data set Massive Atomic Diversity"}, "ground_state": {"method": "r²SCAN", "program": "our DFT code", "energy_above_hull_meV_per_atom": 21, "magnetic_order": "none"}, "notes_on_the_results": {"notes": ["VASP then ran HSE06 on two of the defect's structures and on the perfect cell, with the atoms held. Those are the states that were stable in r²SCAN or might become so, and the hybrid hasn't tested any other charge. The valence-band top is the perfect cell's highest level, moved by r²SCAN's step from its k-point to the true top, and the gap of 5.1 eV is HSE06's by our DFT code.", "As the Fermi level rises through the gap, the defect's charge goes from +2 to +1, then 0. (+2/+1) lies 3.96 eV above the valence-band top and 1.15 eV below the conduction-band bottom. (+1/0) isn't settled: at a charge of 0, a further electron may well be held like the one before it, but this method can't show by how much. It isn't known whether the defect can turn negative.", "Counting from the valence-band top, the study from r²SCAN's energies, in the same gap, has (+2/+1) at 4.02 eV; (+1/0) not settled. That study's energy at a charge of +1 isn't plain r²SCAN's, whose self-interaction tends to spread a carrier. The trapped electron's energy is taken from its orbital, as calculated in the same structure without that carrier.", "At a charge of +2, it has 6 O at 2.02 Å, 1 Mg at 2.32 Å and 1 Ti at 2.44 Å. At a charge of +1, with one unpaired electron and 84% of the atoms' spin on one Ti, it has 6 O at 2.01 to 2.05 Å, 1 Mg at 2.36 Å and 1 Ti at 2.40 Å.", "With self-interaction taken out, the study in r²SCAN traps an electron 1.09 eV from the conduction-band bottom, at a charge of +1. Methods can differ by half an eV or more on such a carrier, even on one structure.", "The remaining notes are on the crystal's structure and ground state.", "The crystal lies 21 meV per atom above another structure of this formula, a measured one (COD 9003758) in space group R-3."]}, "run_times": {"this_property": ["Our DFT code, r²SCAN single point (10 atoms, 108 k-points): 6 s on 4 vCPUs (AMD EPYC).", "Our DFT code, HSE06 single point with band energies (10 atoms, 4×4×4 k-mesh, bands at 4 k-points): 18 s on 16 vCPUs (AMD EPYC).", "Our DFT code, r²SCAN single point with band energies (10 atoms, 6×6×6 k-mesh, bands at 4 k-points): 10 s on 4 vCPUs (AMD EPYC).", "Our DFT code, r²SCAN DFPT Γ-point phonons, permittivity and Born charges with their ground state (10 atoms, 108 k-points, further k-points of its own for the field's response): 14 s on 16 vCPUs (AMD EPYC).", "pydefect, finite-size charge corrections, 13 runs: 2 to 5 s each on 4 vCPUs (AMD EPYC), summing to 40 s.", "Its runs, timed or not, include those on the perfect crystal, and the semilocal search for the defect's structures."]}}